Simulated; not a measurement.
{"material": "amorphous Si₆₅N₃₅ at 2.270 g/cm³", "family": "covalent amorphous films", "design": {"base": "Si", "second": "N", "second_percent": 35, "third": null, "third_percent": 0, "fourth": null, "fourth_percent": 0, "packing": 85}, "nominal_atomic_percent": {"N": 35.0, "Si": 65.0}, "method": "One cell of this glass, which learned potentials quenched from the melt and DFT then relaxed. One cell's values scatter about the glass's. Springs hindered gas molecules from forming while it was hot, and where there is Si they also hinder any O from bonding to C or H. The density is an input. So fast a quench leaves far more dangling bonds than a real film has, and the composition may really crystallise or unmix. VASP then calculated the cells in r²SCAN+rVV10 at one k-point, without spin. A cell counts as relaxed if no force is over 0.15 eV/Å. A learned potential proposes how the ions follow a strain or a field, and directions in which it slides are pinned. That can leave one cell's modulus a fifth too high. The moduli are Voigt's averages, an upper bound. Neighbours are counted within 0.4 Å of the sum of their covalent radii but not across four-membered rings, and their means are over the atoms other than hydrogen. The mean bond length averages each kind of bond's median, and leaves out bonds to hydrogen. The formation energy is from the elements' crystals and molecules, whose runs had their own cutoff and k-meshes, with no correction. The electrons' responses are plain r²SCAN's. The spectrum is of independent electrons on a finer mesh, with the empty bands raised by HSE06's shift. The index is at 633 nm, from ε∞ in a finite field, with that spectrum's dispersion. A defect's absorption can pull a cell's index below √ε∞.", "check_against_measurements": {"summary": "Against measurements on deposited films, at their measured densities, this method's mean error, and its root-mean-square error in a change, were: Young's modulus 15% high and 31% (9 cases, and 4 with no value); index 31% high and 76% (10 cases, and 7 with no value); dielectric constant κ 4% low and 23% (13 cases, and 1 with no value). Over amorphous materials of all sorts, they were 1% high and 2% for 50 bond lengths, and 1% high and 13% for 53 coordination numbers. The index did no better than predicting no change. No formation energy or thermal conductivity was compared.", "properties": {"Young's modulus": {"bar": "missed, with an error in a change of 31%, against a bar of 22% and 143% for predicting no change", "least_change_taken_as_resolved": "37%"}, "dielectric constant κ": {"bar": "missed, with an error in a change of 23%, against a bar of 15% and 40% for predicting no change", "least_change_taken_as_resolved": "27%"}, "mean bond length": {"bar": "missed, with an error in a change of 2.7% among films, against a bar of 2% and 22% for predicting no change", "least_change_taken_as_resolved": "4%"}, "mean coordination number": {"bar": "missed, with an error in a change of 13% (15% among films), against a bar of 10% and 69% for predicting no change", "least_change_taken_as_resolved": "17%"}}, "failed": {"refractive index": "an error in a change of 76%, against a bar of 3.5% and 18% for predicting no change"}}, "atoms_in_the_cell": {"N": 36, "Si": 66}, "density_g_per_cm3": 2.27, "youngs_modulus_gpa": 130.677, "mean_coordination": 3.529, "mean_bond_length_angstrom": 2.032, "formation_energy_ev_per_atom": -0.436, "pressure_gpa": -5.818, "bulk_modulus_gpa": 69.773, "shear_modulus_gpa": 55.006, "failures": [], "structure_from_the_learned_potential": {"cubic_cell_side_angstrom": 11.993, "positions_angstrom": {"N": [[0.424, 6.146, 11.126], [0.271, 5.905, 5.045], [10.151, 6.71, 3.19], [5.498, 1.963, 6.47], [9.358, 11.149, 4.8], [2.779, 10.034, 4.904], [5.029, 11.296, 5.983], [10.136, 4.522, 11.046], [2.103, 10.528, 2.348], [11.417, 10.733, 2.629], [0.296, 3.628, 9.611], [9.996, 4.401, 4.932], [1.356, 1.306, 11.21], [0.929, 10.254, 8.119], [0.633, 3.702, 0.49], [0.602, 1.294, 1.885], [9.341, 1.838, 6.029], [7.584, 11.925, 7.145], [1.253, 8.091, 6.44], [7.355, 3.576, 5.121], [0.384, 5.844, 8.046], [11.474, 1.025, 4.498], [7.004, 0.68, 4.652], [2.269, 0.986, 4.162], [4.554, 11.622, 3.212], [11.888, 3.271, 6.481], [0.523, 3.467, 3.612], [1.02, 8.46, 0.889], [3.496, 9.438, 7.581], [0.18, 10.512, 5.384], [2.395, 0.02, 6.735], [0.464, 5.927, 2.095], [0.617, 8.361, 3.662], [6.68, 9.996, 4.023], [1.823, 7.853, 9.262], [11.531, 0.518, 7.191]], "Si": [[0.736, 11.349, 6.817], [9.804, 7.214, 1.448], [7.218, 3.781, 11.522], [1.246, 2.133, 9.664], [8.36, 9.381, 9.841], [6.972, 4.863, 3.941], [3.647, 3.125, 9.305], [5.554, 11.427, 9.388], [1.495, 2.213, 0.68], [8.269, 8.932, 1.994], [5.808, 11.391, 4.402], [5.858, 0.337, 7.144], [1.888, 8.858, 7.878], [7.993, 10.497, 0.039], [4.571, 0.138, 1.478], [0.377, 6.915, 9.526], [2.779, 8.456, 0.345], [2.886, 11.293, 3.666], [4.958, 5.467, 6.821], [9.02, 3.569, 10.046], [11.873, 4.457, 11.082], [6.825, 8.17, 8.342], [0.104, 6.781, 6.564], [5.839, 3.064, 2.68], [0.752, 1.712, 3.546], [11.064, 1.702, 6.069], [7.94, 8.051, 6.152], [11.436, 0.689, 8.931], [9.322, 0.475, 0.339], [0.113, 6.976, 0.689], [5.249, 2.494, 11.084], [9.676, 3.738, 1.939], [9.267, 5.245, 3.584], [3.998, 2.396, 1.146], [0.715, 9.501, 2.337], [6.149, 8.519, 3.165], [2.865, 10.728, 0.754], [11.054, 11.298, 4.299], [4.271, 3.08, 6.985], [3.35, 7.621, 10.125], [6.104, 0.081, 11.636], [7.912, 2.297, 1.288], [8.385, 9.706, 4.329], [2.616, 1.467, 5.817], [9.173, 4.772, 7.983], [11.893, 6.765, 3.551], [7.914, 11.561, 8.85], [8.868, 3.528, 5.943], [6.564, 5.77, 8.532], [11.933, 10.506, 9.534], [9.841, 7.181, 7.274], [10.494, 8.481, 9.301], [6.175, 6.784, 5.041], [0.022, 4.22, 2.052], [11.529, 11.966, 1.323], [4.723, 9.207, 8.835], [1.026, 11.528, 11.456], [9.036, 5.211, 0.296], [11.728, 4.25, 5.011], [1.227, 9.163, 5.072], [8.415, 0.385, 5.663], [9.384, 1.193, 9.992], [3.506, 10.647, 6.354], [6.288, 2.244, 4.888], [4.285, 5.528, 9.233], [11.618, 4.251, 8.078]]}}, "structure_relaxed_by_dft": {"cubic_cell_side_angstrom": 11.993, "positions_angstrom": {"N": [[0.426, 6.139, 11.131], [0.284, 5.894, 5.04], [10.165, 6.715, 3.197], [5.571, 1.982, 6.529], [9.338, 11.145, 4.78], [2.768, 10.042, 4.923], [5.001, 11.349, 5.982], [10.158, 4.547, 10.988], [2.103, 10.521, 2.364], [11.417, 10.733, 2.612], [0.318, 3.612, 9.593], [10.003, 4.402, 4.94], [1.365, 1.292, 11.206], [0.908, 10.235, 8.086], [0.63, 3.678, 0.478], [0.602, 1.284, 1.872], [9.337, 1.838, 6.013], [7.594, 11.913, 7.149], [1.261, 8.086, 6.437], [7.371, 3.575, 5.11], [0.395, 5.851, 8.05], [11.45, 1.009, 4.477], [6.992, 0.675, 4.66], [2.234, 0.99, 4.176], [4.53, 11.652, 3.215], [11.922, 3.241, 6.458], [0.494, 3.454, 3.592], [1.087, 8.436, 0.917], [3.493, 9.46, 7.589], [0.164, 10.508, 5.37], [2.366, 0.035, 6.732], [0.465, 5.904, 2.092], [0.613, 8.36, 3.665], [6.628, 9.999, 4.019], [1.807, 7.88, 9.288], [11.508, 0.517, 7.198]], "Si": [[0.71, 11.351, 6.806], [9.835, 7.232, 1.459], [7.267, 3.759, 11.515], [1.282, 2.123, 9.659], [8.338, 9.367, 9.845], [6.964, 4.899, 3.989], [3.676, 3.155, 9.32], [5.596, 11.41, 9.409], [1.511, 2.2, 0.677], [8.227, 8.883, 2.018], [5.785, 11.409, 4.401], [5.869, 0.341, 7.157], [1.892, 8.851, 7.878], [7.979, 10.483, 0.077], [4.539, 0.14, 1.477], [0.369, 6.92, 9.54], [2.898, 8.405, 0.458], [2.865, 11.294, 3.674], [4.886, 5.528, 6.817], [9.036, 3.559, 10.001], [11.885, 4.443, 11.063], [6.816, 8.143, 8.321], [0.1, 6.784, 6.557], [5.833, 3.08, 2.699], [0.728, 1.705, 3.533], [11.059, 1.691, 6.051], [7.942, 8.057, 6.142], [11.451, 0.671, 8.947], [9.315, 0.471, 0.353], [0.145, 6.976, 0.693], [5.278, 2.512, 11.106], [9.653, 3.792, 1.927], [9.262, 5.259, 3.602], [3.988, 2.407, 1.168], [0.715, 9.493, 2.331], [6.026, 8.53, 3.156], [2.833, 10.71, 0.745], [11.038, 11.287, 4.281], [4.322, 3.098, 6.997], [3.354, 7.639, 10.133], [6.093, 0.099, 11.656], [7.929, 2.319, 1.3], [8.35, 9.705, 4.315], [2.63, 1.466, 5.811], [9.184, 4.738, 7.969], [11.905, 6.757, 3.552], [7.963, 11.55, 8.852], [8.873, 3.531, 5.952], [6.611, 5.721, 8.478], [11.947, 10.482, 9.53], [9.836, 7.178, 7.255], [10.492, 8.484, 9.301], [6.112, 6.807, 5.057], [11.99, 4.206, 2.031], [11.514, 11.963, 1.307], [4.744, 9.212, 8.82], [1.009, 11.509, 11.464], [9.087, 5.244, 0.259], [11.729, 4.241, 5.004], [1.225, 9.162, 5.072], [8.41, 0.382, 5.656], [9.404, 1.196, 9.997], [3.491, 10.673, 6.368], [6.293, 2.25, 4.909], [4.294, 5.572, 9.213], [11.617, 4.248, 8.065]]}}, "run_times": ["melt and quenches on learned NEPs in LAMMPS, and an anneal on PET-MAD-S 1.6, 6 runs (97 to 102 atoms): 2,226 to 2,858 s each on 4 vCPUs (Intel Xeon).", "r²SCAN+rVV10 relaxation in VASP, 6 runs (97 to 102 atoms): 331 to 1,803 s each on 16 vCPUs (AMD EPYC, Intel Xeon).", "r²SCAN response to a field in VASP, 2 runs (97 to 98 atoms): 937 to 3,126 s each on 16 vCPUs (AMD EPYC, Intel Xeon).", "r²SCAN response to a field in VASP (again, by damped steps, as the Born charges had missed their sum rule) (97 atoms): 7,864 s on 16 vCPUs (AMD EPYC).", "r²SCAN+rVV10 force constants in VASP, 2 runs (97 to 98 atoms): 646 to 1,352 s each on 16 vCPUs (AMD EPYC, Intel Xeon).", "r²SCAN+rVV10 elastic constants in VASP, 6 runs (97 to 102 atoms): 1,005 to 1,779 s each on 16 vCPUs (AMD EPYC, Intel Xeon).", "HSE06 levels in VASP, 4 runs (97 to 102 atoms): 132 to 633 s each on 16 vCPUs (AMD EPYC, Intel Xeon).", "r²SCAN optical spectrum in VASP, 4 runs (97 to 102 atoms): 408 to 1,054 s each on 16 vCPUs (AMD EPYC, Intel Xeon).", "r²SCAN response to a field in VASP, with no result, 2 runs: 83 to 125 s each on 16 vCPUs (AMD EPYC)."]}